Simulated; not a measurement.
{"formula": "MgZnS2", "space_group": "Pmc2_1", "property": "lattice thermal conductivity", "of": {"temperature_K": 300}, "method": {"name": "the phonons' Boltzmann equation with three-phonon, four-phonon and isotope scattering, and wave-like tunnelling between branches, on forces from r²SCAN", "program": "The DFT code, phono3py 4.13 and FourPhonon 1.3, with our own scripts for the force constants", "known_error": "In our test of r²SCAN near 300 K on 44 crystals that are bonded in three dimensions, it lay typically 13% above single crystals' measured values and 50% above polycrystals', and one in ten was off by a factor of 2."}, "notes": ["Mg and Zn are ordered here on sites with like surroundings, over which a real sample may mix them at random. The conductivity is the ordered model's. Scattering by disorder is left out, so the disordered alloy's may be several times lower, above all where it mixes unlike masses.", "The conductivity is a mean over directions, for the perfect lattice as it is at 0 K, whether or not that survives to this temperature.", "The force constants were fitted to the forces in 178 randomly displaced supercells, with Born charges found by perturbation theory with r²SCAN.", "The strongest bonds set the cubic forces' share, which says little of a loosely held atom.", "The carriers' medians are weighted by the heat that each mode carries, and that of the free path needn't be the product of the other two. These medians follow whichever modes still carry the heat, so more scattering can raise them.", "Branches are counted from the lowest at each wavevector.", "The phonons' mesh has 1,377 wavevectors, and a listed mode's share of the heat is that of all its equivalent wavevectors together. The modes nearest Γ also stand for the longer waves that the mesh misses, so their shares, and those of the lowest frequencies, depend on the mesh.", "Tunnelling between branches is in the conductivity, and is left out of the shares of the heat and of the medians.", "The grains' walls are taken to scatter every phonon. The values by axis within one grain have the bulk crystal's tunnelling.", "An element's sites are numbered in the order in which the structure lists them.", "Wavevectors q are in the reciprocal axes of the conventional cell.", "The remaining notes are on the crystal's structure and ground state.", "The gap in r²SCAN is typically 20 to 30% too narrow, by our tests."], "values": {"conductivity_W_per_m_K": 14, "conductivity_by_axis_W_per_m_K": {"a": 16, "b": 12, "c": 14}, "isotopically_pure_conductivity_W_per_m_K": 15, "conductivity_in_100_nm_grains_W_per_m_K": 6.7, "conductivity_by_axis_within_one_100_nm_grain_W_per_m_K": {"a": 8.6, "b": 5.3, "c": 6.2}, "frequency_below_which_heat_is_carried_in_100_nm_grains_cm-1": {"50%": 81, "90%": 162}, "percent_of_heat_by_the_lowest_three_branches_in_100_nm_grains": 54, "lattice_thermal_diffusivity_mm2_per_s": 8.2, "isochoric_heat_capacity_MJ_per_m3_K": 1.74, "heat_carriers": {"median_free_path_nm": 130, "median_speed_km_per_s": 2.7, "median_lifetime_ps": 46, "percent_of_heat_capacity_that_carries_half_the_heat": 0.9}, "frequency_below_which_heat_is_carried_cm-1": {"50%": 50, "90%": 128}, "percent_of_heat_by_frequency_cm-1": {"0 to 40": 38, "40 to 60": 22, "60 to 80": 14, "80 to 100": 9, "100 to 120": 6, "120 to 140": 4, "140 to 160": 3, "160 to 180": 2, "over 180": 3}, "percent_of_heat_by_branch": {"1": 28, "2": 26, "3": 21, "4": 5, "5": 3, "6": 3, "7 to 24": 14}, "modes_that_carry_the_most_heat": [{"branch": 3, "at": "q = (1/17, 0, 0)", "equivalent_wavevectors": 2, "frequency_cm-1": 29, "speed_km_per_s": 5.7, "lifetime_ps": 210, "percent_of_heat": 2.9}, {"branch": 3, "at": "q = (0, 1/9, 0)", "equivalent_wavevectors": 2, "frequency_cm-1": 32, "speed_km_per_s": 5.8, "lifetime_ps": 160, "percent_of_heat": 2.6}, {"branch": 3, "at": "q = (0, 0, 1/9)", "equivalent_wavevectors": 2, "frequency_cm-1": 37, "speed_km_per_s": 6.2, "lifetime_ps": 110, "percent_of_heat": 2.2}, {"branch": 3, "at": "q = (0, 1/9, 1/9)", "equivalent_wavevectors": 4, "frequency_cm-1": 46, "speed_km_per_s": 5.6, "lifetime_ps": 70, "percent_of_heat": 1.8}, {"branch": 3, "at": "q = (1/17, 1/9, 1/9)", "equivalent_wavevectors": 8, "frequency_cm-1": 53, "speed_km_per_s": 5.3, "lifetime_ps": 46, "percent_of_heat": 1.8}, {"branch": 1, "at": "q = (1/17, 1/9, 1/9)", "equivalent_wavevectors": 8, "frequency_cm-1": 26, "speed_km_per_s": 2.8, "lifetime_ps": 160, "percent_of_heat": 1.8}, {"branch": 2, "at": "q = (1/17, 1/9, 1/9)", "equivalent_wavevectors": 8, "frequency_cm-1": 30, "speed_km_per_s": 3.1, "lifetime_ps": 120, "percent_of_heat": 1.8}, {"branch": 3, "at": "q = (1/17, 0, 1/9)", "equivalent_wavevectors": 4, "frequency_cm-1": 42, "speed_km_per_s": 5.4, "lifetime_ps": 72, "percent_of_heat": 1.7}], "heat_capacity_weighted_anharmonic_linewidth_percent_of_frequency": 1.0, "cubic_forces_at_classical_thermal_displacements_percent_of_harmonic": 21, "four_phonon_percent_of_heat_carrying_phonons_scattering": 9, "tunnelling_percent_of_conductivity": 1}, "structure": {"cell": {"a": 3.906, "b": 6.795, "c": 6.368}, "sites": [["Mg", "2a", 0, 0.1708, 0], ["Zn", "2b", 0.5, 0.336, 0.5], ["S", "2a", 0, 0.1737, 0.3853], ["S", "2b", 0.5, 0.3434, 0.8679]], "relaxed_in": "r²SCAN", "starting_structure": "a calculated one from the Alexandria database"}, "ground_state": {"method": "r²SCAN", "program": "dft", "energy_above_hull_meV_per_atom": 26, "magnetic_order": "none"}, "notes_on_the_results": {"notes": ["The conductivity would be 11% higher without four-phonon scattering, and 2% lower in the relaxation-time approximation.", "Our own correction for the longest sound waves, which phono3py's mesh samples poorly, gives 13% of the conductivity.", "By the fitted force constants, the lowest optical mode at Γ is 68 cm⁻¹, moving the atoms mostly along a, with 75% of its kinetic energy on Zn and 25% on S (25% on S1); and the lowest mode of the waves that double the cell, at q = (0, 1/2, 0), is 48 cm⁻¹, moving the atoms mostly along a, with 58% of its kinetic energy on Zn and 34% on S (22% on S1 and 12% on S2).", "A separate calculation of its harmonic spectrum, by frozen waves, found no imaginary mode at its own wavevectors."]}, "run_times": {"this_property": ["Drawing of randomly displaced supercells: 1 s on 4 vCPUs (Intel Xeon).", "r²SCAN single point, 100 runs: from 15 s (24 atoms, 18 k-points) to 35 s (40 atoms, 2×2×2 k-mesh) on 4 vCPUs (AMD EPYC), summing to 40 min.", "r²SCAN single point, 82 runs: from 8 s (32 atoms, 15 k-points) to 25 s (40 atoms, 3×3×3 k-mesh) on 16 vCPUs (AMD EPYC), summing to 18 min.", "r²SCAN DFPT permittivity and Born charges with their ground state (8 atoms, 54 k-points, further k-points of its own for the field's response): 43 s on 4 vCPUs (AMD EPYC).", "phono3py and FourPhonon, phonon Boltzmann transport with three-phonon scattering and randomly sampled four-phonon processes, after a fit of force constants to given forces (8 atoms, 1,377 three-phonon q-points): 5.6 min on 16 vCPUs (AMD EPYC).", "Together these used 9.1 vCPU-hours."]}}